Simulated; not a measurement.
{"formula": "Sr2Pt3AgSb4", "space_group": "P-4m2", "property": "Mössbauer parameters", "of": {"nucleus": "121Sb"}, "method": {"name": "r²SCAN", "program": "dft", "known_error": "In our tests its isomer shifts missed 16 measured ones by 0.5 mm/s on average, and its quadrupole couplings missed 83 measured ones of various elements, three of them Sb's, by 10% in the median."}, "notes": ["The parameters are for atoms at rest. Velocities are for the γ ray of 37.13 keV. The coupling is eQVzz, for the ground level's tabulated quadrupole moment Q of −543 mb (Stone, IAEA, INDC(NDS)-0833, 2021). A site's number counts its element's sites in the structure's order.", "The isomer shift is against InSb, from the density at the nucleus by a straight line that is fitted to the measured shifts of 16 sites. In our tests that line put InSb itself at +0.47 mm/s, and not at zero. How well it ranks similar crystals hasn't been tested.", "Spin–orbit coupling is left out, which can move the gradients at and beside Pt and Sb. In our tests it moved some heavy elements' by next to nothing, and Bi's in Bi₂Se₃ by over half."], "structure": {"cell": {"a": 4.691, "c": 10.862}, "sites": [["Sr", "2g", 0, 0.5, 0.2438], ["Pt", "1a", 0, 0, 0], ["Pt", "2g", 0, 0.5, 0.621], ["Ag", "1b", 0.5, 0.5, 0], ["Sb", "1c", 0.5, 0.5, 0.5], ["Sb", "1d", 0, 0, 0.5], ["Sb", "2g", 0, 0.5, 0.8641]], "relaxed_in": "r²SCAN", "starting_structure": "a calculated one from the Alexandria database"}, "values": {"sites": {"Sb1": {"isomer_shift_mm_per_s": -0.52, "quadrupole_coupling_mm_per_s": 6.17, "Vzz_1e21_V_per_m2": -14.1, "asymmetry": 0, "Vzz_axis": "along c"}, "Sb2": {"isomer_shift_mm_per_s": -0.53, "quadrupole_coupling_mm_per_s": 6.03, "Vzz_1e21_V_per_m2": -13.8, "asymmetry": 0, "Vzz_axis": "along c"}, "Sb3": {"isomer_shift_mm_per_s": 1.23, "quadrupole_coupling_mm_per_s": 2.21, "Vzz_1e21_V_per_m2": -5.04, "asymmetry": 0.26, "Vzz_axis": "at right angles to c"}}, "mean_isomer_shift_mm_per_s": 0.35}, "ground_state": {"method": "r²SCAN", "program": "dft", "energy_above_hull_meV_per_atom": 34, "magnetic_order": "none"}, "notes_on_the_results": {"notes": ["By Löwdin's projections, Sb1's valence shell holds 1.64 s and 3.32 p electrons, of which the p orbital along the axis of Vzz holds 1.23 electrons, and the two across it 1.04 each on average; Sb2's valence shell holds 1.64 s and 3.32 p electrons, of which the p orbital along the axis of Vzz holds 1.23 electrons, and the two across it 1.05 each on average; Sb3's valence shell holds 1.57 s and 3.68 p electrons, of which the p orbital along the axis of Vzz holds 1.29 electrons, and the two across it 1.20 each on average. These counts move charge from anions to cations, so they compare only between sites with like neighbours, and to about 0.03 electron. In our tests an imbalance of under 0.2 electron followed the gradient poorly. In a few test crystals an s electron was worth about −19 mm/s of shift, and a p electron +1."]}, "run_times": {"this_property": ["r²SCAN single point with electric field gradients (10 atoms, 1,620 k-points): 24 s on 16 vCPUs (AMD EPYC).", "r²SCAN single point with electric field gradients (10 atoms, 768 k-points): 54 s on 4 vCPUs (AMD EPYC).", "r²SCAN single point (10 atoms, 384 k-points): 47 s on 4 vCPUs (AMD EPYC).", "Together these used 13 vCPU-minutes."]}}